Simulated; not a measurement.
{"formula": "RuSi64", "space_group": "P-43m", "property": "band gap and magnetic moments under pressure", "method": {"name": "r²SCAN, from cells of slightly less and more volume with the shape and atoms relaxed, at 0 K", "program": "dft", "known_error": "In our tests of r²SCAN on nine mostly stiff crystals without moments, the gap's dE/d ln V was on average 1.0 eV from the measured one and its dE/dP 7 meV per GPa, though a soft crystal's error per GPa can be many times that, and those tests say nothing of a magnet's slopes."}, "notes": ["The remaining notes are on the crystal's structure and ground state.", "In an intermetallic compound, boride, carbide or silicide of a transition metal, the gap in r²SCAN can be too wide as well as too narrow.", "r²SCAN can choose the wrong magnetic order, or give one to a crystal that really has none."], "caution": "The crystal's structure or ground state is in some doubt; see the notes after the results.", "structure": {"cell": {"a": 10.895}, "sites": [["Ru", "1a", 0, 0, 0], ["Si", "4e", 0.1294, 0.1294, 0.1294], ["Si", "4e", 0.2526, 0.2526, 0.2526], ["Si", "4e", 0.6249, 0.6249, 0.6249], ["Si", "4e", 0.7497, 0.7497, 0.7497], ["Si", "6f", 0.2501, 0, 0], ["Si", "6g", 0.2501, 0.5, 0.5], ["Si", "12h", 0.2496, 0.5, 0], ["Si", "12i", 0.1252, 0.1252, 0.6258], ["Si", "12i", 0.3756, 0.3756, 0.1245]], "relaxed_in": "r²SCAN", "starting_structure": "a calculated one from the Open Quantum Materials Database"}, "values": {"gap_slope_with_pressure_meV_per_GPa": -22.1, "gap_slope_with_log_volume_eV": 2.15, "least_direct_gap_slope_with_log_volume_eV": null, "log_moment_slope_with_log_volume": null, "hydrostatic_bulk_modulus_GPa": 97.6}, "ground_state": {"method": "r²SCAN", "program": "dft", "energy_above_hull_meV_per_atom": 50, "band_gap_eV": 0.38, "magnetic_order": "antiferromagnetic", "kind_of_order_is_decided_in_this_method": false}, "notes_on_the_results": {"notes": ["With 1% less and more volume (steps of 0.01 in ln V), and the shape and atoms relaxed, in the same magnetic order, the pressure changes by +1.00 and −0.96 GPa, which is a bulk modulus of 97.6 GPa.", "The r²SCAN gap changes by −22 meV when squeezed and by +22 meV when stretched, so dE/d ln V is 2.15 eV and dE/dP is −22.1 meV per GPa.", "The least direct gap is given no slope, since the cell folds the bands of a smaller one.", "The moments are too weak for a slope, at 0.037 μB per atom. From the squeezed cell to the stretched one, the integral of the spin density's size is 0.037, 0.037 and 0.037 μB per atom.", "The remaining notes are on the crystal's structure and ground state.", "The ground state leaves out spin–orbit coupling, which is strong on Ru, and can change or remove the moments, and with them the order and any gap."]}, "run_times": {"this_property": ["r²SCAN relaxation in a fixed cell, 5 runs (130 atoms, 16 k-points, spin-polarised): from 85 s (1 step) to 2.5 min (3 steps) on 16 vCPUs (AMD EPYC), summing to 10 min.", "r²SCAN single point with band energies, 3 runs (130 atoms, 16 k-points, bands at 8 k-points, spin-polarised): 1.8 to 2.5 min each on 16 vCPUs (AMD EPYC), summing to 6.3 min.", "Together these used 4.3 vCPU-hours."]}}